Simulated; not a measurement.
{"formula": "LiB2N2H11", "space_group": "P2_1/c", "property": "Seebeck coefficient against doping and temperature", "of": {"carriers": "electrons"}, "method": {"name": "Boltzmann equation at a constant relaxation time, on r²SCAN's bands with spin–orbit coupling and without rVV10", "program": "The DFT code and BoltzTraP2 26.3.1", "known_error": "In our only tests with gaps over 1 eV in r²SCAN, on three oxides and TiCoSb, whose gaps reach 2.2 eV, it fell short of all 14 measured coefficients, typically by a third. Our checks add no k-points between the lines that a note describes, so a value can occasionally be off by several times what they show, above all where many bands cross near an edge, as in a supercell."}, "notes": ["Each mass is that of one parabolic band with as many electrons and the same conductivity or Seebeck coefficient.", "The values without an axis are for grains of all orientations side by side. In so low a symmetry the axes are the conductivity's principal ones, which are found anew at each doping and temperature.", "While one sign of carrier conducts, the coefficient depends on how the relaxation time changes with energy, and not on its length. The second set of values has scattering in proportion to the density of states, which in doped crystals missed measurements by more, nearly always falling short, and sometimes had the wrong sign.", "The highest power factor is sought among the dopings of 10¹⁷ to 10²¹ per cm³ that give the coefficient the carriers' own sign, and leave the Fermi level within 0.5 eV of the gap.", "Doping only moves the Fermi level in the static crystal's bands, which is crude at 10²¹ per cm³. Phonon drag and polarons are left out, and whether the crystal can be so doped or so heated isn't calculated.", "The remaining notes are on the crystal's structure and ground state.", "The gap in r²SCAN+rVV10 is typically 20 to 30% too narrow, by our tests."], "values": {"net_doping_per_cm3": [1e+18, 1e+19, 1e+20, 1e+21], "seebeck_coefficient_microvolt_per_K": {"300 K": [-627, -430, -240, -79], "600 K": [-711, -513, -316, -129], "900 K": [-751, -553, -355, -161]}, "seebeck_coefficient_with_scattering_by_density_of_states_microvolt_per_K": {"300 K": [-546, -351, -178, -64], "600 K": [-664, -466, -274, -104], "900 K": [-715, -517, -321, -134]}, "seebeck_coefficient_by_axis_microvolt_per_K": {"best conducting": {"300 K": [-629, -432, -243, -78], "600 K": [-713, -515, -318, -130], "900 K": [-753, -555, -357, -163]}, "second": {"300 K": [-629, -432, -242, -77], "600 K": [-708, -510, -313, -121], "900 K": [-742, -543, -345, -147]}, "third": {"300 K": [-620, -422, -230, -83], "600 K": [-714, -516, -320, -143], "900 K": [-763, -565, -368, -178]}}, "conductivity_over_relaxation_time_1e18_per_ohm_m_s": {"300 K": [0.02, 0.2, 2.0, 18], "600 K": [0.018, 0.18, 1.8, 17], "900 K": [0.016, 0.16, 1.6, 15]}, "conductivity_over_relaxation_time_by_axis_1e18_per_ohm_m_s": {"best conducting": {"300 K": [0.024, 0.24, 2.4, 22], "600 K": [0.022, 0.22, 2.2, 21], "900 K": [0.02, 0.2, 2.0, 19]}, "second": {"300 K": [0.024, 0.23, 2.3, 21], "600 K": [0.021, 0.21, 2.1, 19], "900 K": [0.019, 0.19, 1.8, 17]}, "third": {"300 K": [0.013, 0.13, 1.2, 10], "600 K": [0.011, 0.11, 1.1, 10], "900 K": [0.01, 0.1, 1.0, 9.9]}}, "fermi_level_above_the_conduction_band_bottom_eV": {"300 K": [-0.12, -0.05, 0.01, 0.12], "600 K": [-0.3, -0.18, -0.05, 0.11], "900 K": [-0.5, -0.32, -0.13, 0.08]}, "conductivity_mass_in_electron_masses": {"300 K": [1.4, 1.4, 1.4, 1.6], "600 K": [1.6, 1.6, 1.6, 1.7], "900 K": [1.7, 1.7, 1.7, 1.9]}, "seebeck_mass_in_electron_masses": {"300 K": [2.8, 2.8, 2.9, 2.7], "600 K": [2.7, 2.7, 2.7, 2.5], "900 K": [2.4, 2.4, 2.4, 2.2]}, "highest_power_factor_over_relaxation_time_1e10_W_per_m_K2_s": {"300 K": 14, "600 K": 29, "900 K": 40}, "doping_at_that_power_factor_per_cm3": {"300 K": 3e+20, "600 K": 6e+20, "900 K": 8e+20}, "seebeck_coefficient_at_that_power_factor_microvolt_per_K": {"300 K": -148, "600 K": -165, "900 K": -176}, "gap_of_these_bands_eV": 5.4}, "structure": {"cell": {"a": 6.765, "b": 14.346, "c": 5.021, "beta": 99.48}, "sites": [["Li", "4e", 0.0903, 0.0828, 0.1999], ["B", "4e", 0.0611, 0.587, 0.7746], ["B", "4e", 0.4291, 0.1445, 0.0994], ["N", "4e", 0.0038, 0.6516, 0.9945], ["N", "4e", 0.4554, 0.1237, 0.7967], ["H", "4e", 0.0828, 0.2055, 0.5883], ["H", "4e", 0.0827, 0.0367, 0.821], ["H", "4e", 0.1185, 0.6282, 0.5842], ["H", "4e", 0.129, 0.6834, 0.0942], ["H", "4e", 0.1971, 0.5344, 0.8751], ["H", "4e", 0.2746, 0.1891, 0.0933], ["H", "4e", 0.344, 0.0818, 0.7011], ["H", "4e", 0.4105, 0.5925, 0.7158], ["H", "4e", 0.419, 0.0707, 0.2159], ["H", "4e", 0.4278, 0.6893, 0.2921], ["H", "4e", 0.4528, 0.1842, 0.6884]], "relaxed_in": "r²SCAN+rVV10", "starting_structure": "a calculated one from the Materials Project"}, "ground_state": {"method": "r²SCAN+rVV10", "program": "dft", "energy_above_hull_meV_per_atom": 42, "magnetic_order": "none"}, "notes_on_the_results": {"notes": ["The bands have a gap of 5.40 eV, against a gap of 5.40 eV without spin–orbit coupling.", "The sums count the calculated bands' states within 1.2 eV of the band edges, with BoltzTraP2's limit on the Fermi function's argument (fd._FD_XMAX) set to 60. For the second set, our script finds the mean squared velocity at each energy in bins of 0.005 meV, on up to eight randomly shifted k-meshes.", "BoltzTraP2 interpolated the bands from 1,512 k-points that symmetry leaves distinct, and misses further points near the edges by about 1 meV. The crystal's lattice planes lie up to 14.3 Å apart, so each k-point near a band edge was put on a line of 16 across the zone, at right angles to those planes. As a check, the sums were repeated with lines of half as many, and with a Fourier series that is smoother from one line to the next, each time with other random shifts. That changes the given tables of Seebeck coefficients and conductivities by 4% or less, with a coefficient's size taken as at least 86 μV/K and at most 500."]}, "run_times": {"this_property": ["r²SCAN single point, 2 runs (64 atoms): 6 s (20 k-points) and 13 s (80 k-points) on 16 vCPUs (AMD EPYC).", "r²SCAN single point with band energies, 3 runs (64 atoms, 20 k-points): from 10 s (bands at 31 k-points) to 23 s (bands at 64 k-points) on 16 vCPUs (AMD EPYC), summing to 44 s.", "r²SCAN+SOC single point with band energies, 3 runs (64 atoms, 20 k-points): from 30 s (bands at 33 k-points) to 1.7 min (bands at 155 k-points) on 16 vCPUs (AMD EPYC), summing to 3.9 min.", "r²SCAN+SOC single point with band energies, 5 runs (64 atoms, 20 k-points): from 85 s (bands at 235 k-points) to 5.4 min (bands at 236 k-points) on 16 vCPUs (Intel Xeon), summing to 18 min.", "BoltzTraP2, band interpolation and Boltzmann transport, 3 runs (64 atoms, 10 bands): from 14 s (788 irreducible k-points) to 37 s (1,512 irreducible k-points) on 4 vCPUs (AMD EPYC), summing to 80 s.", "Together these used 6.3 vCPU-hours."]}}